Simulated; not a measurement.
{"formula": "MgZr4Au5", "space_group": "P4/mmm", "property": "Mössbauer parameters", "of": {"nucleus": "197Au"}, "method": {"name": "r²SCAN", "program": "dft", "known_error": "Those of linear gold(I) were 11 to 38% too small, and those of square-planar gold(III) up to 1.9 mm/s off, most of all where the measured one is near zero. These runs use the DFT code's usual PAW data, as the ground state did."}, "notes": ["The hyperfine field rests on the calculated magnetic order, leaves out its orbital and dipolar parts, which can be as large, and isn't given as a value. It has hardly been tested at this nucleus, and may be several times off.", "Spin–orbit coupling is left out, which can move the gradients at and beside Au. In our tests it moved some heavy elements' by next to nothing, and Bi's in Bi₂Se₃ by over half.", "The gradients are those of the magnetic state, whose order, uneven filling of the orbitals or slight distortion can give a site a gradient or an asymmetry that the structure's symmetry forbids.", "The line was fitted to shifts from −1.47 to +2.45 mm/s, so one outside that range may be further off."], "caution": "Some of these results are doubtful; see the notes after them.", "structure": {"cell": {"a": 3.16, "c": 19.319}, "sites": [["Mg", "1a", 0, 0, 0], ["Zr", "2g", 0, 0, 0.1912], ["Zr", "2g", 0, 0, 0.3969], ["Au", "1d", 0.5, 0.5, 0.5], ["Au", "2h", 0.5, 0.5, 0.0905], ["Au", "2h", 0.5, 0.5, 0.2939]], "relaxed_in": "r²SCAN", "starting_structure": "a calculated one from the Alexandria database"}, "values": {"sites": {"Au1": {"isomer_shift_mm_per_s": null, "quadrupole_splitting_mm_per_s": -2.22, "Vzz_1e21_V_per_m2": -20.9, "asymmetry": 0, "Vzz_axis": "along c", "contact_hyperfine_field_T": null}, "Au2": {"isomer_shift_mm_per_s": null, "quadrupole_splitting_mm_per_s": -0.6, "Vzz_1e21_V_per_m2": -5.62, "asymmetry": 0, "Vzz_axis": "along c", "contact_hyperfine_field_T": null}, "Au3": {"isomer_shift_mm_per_s": null, "quadrupole_splitting_mm_per_s": -2.36, "Vzz_1e21_V_per_m2": -22.3, "asymmetry": 0, "Vzz_axis": "along c", "contact_hyperfine_field_T": null}}}, "ground_state": {"method": "r²SCAN", "program": "dft", "energy_above_hull_meV_per_atom": 69, "magnetic_order": "ferrimagnetic"}, "notes_on_the_results": {"notes": ["The parameters are for atoms at rest. Velocities are for the γ ray of 77.3 keV. The splitting has the sign of eQVzz, for the ground level's tabulated quadrupole moment Q of +547 mb (Stone, IAEA, INDC(NDS)-0833, 2021). A site's number counts its element's sites in the structure's order.", "At Au1 the isomer shift comes out as +4.97 mm/s.", "At Au1 the calculation gives a contact hyperfine field of size 28.8 T.", "At Au2 the isomer shift comes out as +4.74 mm/s.", "At Au2, a coarser mesh of k-points changes the quadrupole splitting by 0.04 mm/s.", "At Au2 the calculation gives a contact hyperfine field of size 21.5 T.", "At Au3 the isomer shift comes out as +4.98 mm/s.", "At Au3 the calculation gives a contact hyperfine field of size 2.3 T.", "By Löwdin's projections in the DFT code, Au1's d orbitals hold 9.55 electrons, and dxy + dx²−y² − (dxz + dyz)/2 − dz² is +0.04, with z along the axis of Vzz; Au2's d orbitals hold 9.69 electrons, and dxy + dx²−y² − (dxz + dyz)/2 − dz² is +0.02, with z along the axis of Vzz; Au3's d orbitals hold 9.55 electrons, and dxy + dx²−y² − (dxz + dyz)/2 − dz² is +0.05, with z along the axis of Vzz. These counts move charge from anions to cations, so they compare only between sites with like neighbours, and to about 0.03 electron. A positive imbalance makes Vzz more positive, but uneven p orbitals, which aren't counted, often outweigh it.", "The isomer shift is against a source in Pt, from the density at the nucleus by a straight line that is fitted to the measured shifts of 12 sites. It misses those by nearly a fifth of their range, so the shift isn't given as a value.", "The remaining notes are on the crystal's structure and ground state.", "Its opposed Zr moments are equal, as in an antiferromagnet, and it counts as ferrimagnetic only because no symmetry relates their sites. DFT often gives a metal weak moments that the real one lacks, so this one's may not be real."]}, "run_times": {"this_property": ["r²SCAN single point with electric field gradients (10 atoms, 1,944 k-points, spin-polarised): 68 s on 16 vCPUs (Intel Xeon).", "r²SCAN single point with electric field gradients on a coarser k-mesh as a check (10 atoms, 968 k-points, spin-polarised): 5.8 min on 4 vCPUs (Intel Xeon).", "r²SCAN single point (10 atoms, 484 k-points, spin-polarised): 44 s on 16 vCPUs (AMD EPYC).", "Together these used 53 vCPU-minutes."]}}